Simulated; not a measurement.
{"formula": "CsSbCl4", "space_group": "C2/m", "property": "band gap under pressure", "method": {"name": "r²SCAN+rVV10, from cells of slightly less and more volume with the shape and atoms relaxed, at 0 K", "program": "dft", "known_error": "In our tests of r²SCAN on nine mostly stiff crystals without moments, the gap's dE/d ln V was on average 1.0 eV from the measured one and its dE/dP 7 meV per GPa, though a soft crystal's error per GPa can be many times that."}, "notes": ["The slopes leave out spin–orbit coupling, which can change them.", "The remaining notes are on the crystal's structure and ground state.", "The gap of a halide in r²SCAN+rVV10 is typically 25 to 35% too narrow, by our tests.", "With spin–orbit coupling a gap in r²SCAN+rVV10 is usually too narrow, so it needn't be nearer the real one than the gap without."], "caution": "Some of these results are doubtful; see the notes after them.", "values": {"gap_slope_with_pressure_meV_per_GPa": -67.5, "gap_slope_with_log_volume_eV": 1.11, "least_direct_gap_slope_with_log_volume_eV": 0.15, "hydrostatic_bulk_modulus_GPa": 16.4}, "structure": {"cell": {"a": 12.369, "b": 7.308, "c": 8.882, "beta": 115.18}, "sites": [["Cs", "4i", 0.1146, 0, 0.3674], ["Sb", "4i", 0.3856, 0, 0.1093], ["Cl", "4g", 0, 0.2398, 0], ["Cl", "4i", 0.4238, 0, 0.6488], ["Cl", "8j", 0.1775, 0.2454, 0.7525]], "relaxed_in": "r²SCAN+rVV10", "starting_structure": "a calculated one from the Alexandria database"}, "ground_state": {"method": "r²SCAN+rVV10", "program": "dft", "energy_above_hull_meV_per_atom": 8, "band_gap_eV": 3.78, "band_gap_with_spin_orbit_eV": 3.63, "magnetic_order": "none"}, "notes_on_the_results": {"notes": ["With 2% less and more volume (steps of 0.02 in ln V), and the shape and atoms relaxed, the pressure changes by +0.35 and −0.30 GPa, which is a bulk modulus of 16.4 GPa. Each 1% of volume changes a by 0.39%, b by 0.28% and c by 0.30%, and the angles too.", "The r²SCAN+rVV10 gap changes by −25 meV when squeezed and by +19 meV when stretched, so dE/d ln V is 1.11 eV and dE/dP is −67.5 meV per GPa.", "The least direct gap changes by −3 meV when squeezed and by +2 meV when stretched, so its dE/d ln V is 0.15 eV and its dE/dP is −9.0 meV per GPa.", "A slope of under 1 eV in the volume is within the method's error, so even its sign is unsure."]}, "run_times": {"this_property": ["r²SCAN+rVV10 relaxation in a fixed cell, 9 runs (12 atoms, 120 k-points): from 20 s (5 steps) to 36 s (7 steps) on 16 vCPUs (Intel Xeon), summing to 3.7 min.", "r²SCAN+rVV10 single point with band energies, 3 runs (12 atoms, 24 k-points, bands at 35 k-points): 6 to 8 s each on 16 vCPUs (Intel Xeon), summing to 22 s.", "Together these used 65 vCPU-minutes."]}}